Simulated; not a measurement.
{"formula": "Zr2TiRh4As4", "space_group": "Pm", "property": "relaxed structure and formation energy", "method": {"name": "r²SCAN", "program": "dft", "known_error": "On compounds other than oxides and halides in our tests, it missed measured formation enthalpies by 0.06 eV per atom and volumes by 1.6% on average. Its competing phases and elements may have used any of our builds. Put on one zero, their energies agreed within 0.13 meV per atom in nine of ten, but about one magnetic run in fifty ended in another state."}, "notes": ["A learned potential took the relaxation's first steps, and DFT finished it. No distortion of lower symmetry was looked for, except any that an order of spins or orbitals brings, so the crystal may be unstable against one.", "The hull is built from a list of measured and predicted phases of these elements, in the same method. Most of those were relaxed by a learned potential and then loosely by DFT, which in a few left the potential's cell as it was.", "In our tests the cohesive energies of 22 transition metals missed by 0.4 eV per atom on average, and a compound carries its elements' errors in proportion.", "The states at the Fermi level are averaged over about 0.1 eV.", "A label such as Zr1 counts that element's sites, in the structure's order.", "Our list of phases has no other structure of this formula, so none was compared."], "structure": {"cell": {"a": 6.355, "b": 3.938, "c": 7.461, "beta": 90.74}, "sites": [["Zr", "1a", 0, 0, 0], ["Zr", "1b", 0.0674, 0.5, 0.6246], ["Ti", "1a", 0.5107, 0, 0.1445], ["Rh", "1a", 0.3829, 0, 0.7617], ["Rh", "1a", 0.9058, 0, 0.3704], ["Rh", "1b", 0.1929, 0.5, 0.2548], ["Rh", "1b", 0.7049, 0.5, 0.8837], ["As", "1a", 0.3042, 0, 0.4372], ["As", "1a", 0.7552, 0, 0.6773], ["As", "1b", 0.3145, 0.5, 0.9446], ["As", "1b", 0.7746, 0.5, 0.2171]], "relaxed_in": "r²SCAN", "before_relaxation": {"source": "a calculated one from the Open Quantum Materials Database", "space_group": "Pm", "cell": {"a": 6.369, "b": 3.953, "c": 7.516, "beta": 90.63}, "sites": [["Zr", "1a", 0, 0, 0], ["Zr", "1b", 0.0689, 0.5, 0.6251], ["Ti", "1a", 0.5106, 0, 0.1404], ["Rh", "1a", 0.3829, 0, 0.7593], ["Rh", "1a", 0.9047, 0, 0.3709], ["Rh", "1b", 0.1929, 0.5, 0.2544], ["Rh", "1b", 0.704, 0.5, 0.8832], ["As", "1a", 0.3072, 0, 0.4353], ["As", "1a", 0.7561, 0, 0.6772], ["As", "1b", 0.3137, 0.5, 0.9442], ["As", "1b", 0.7712, 0.5, 0.2177]]}}, "values": {"formation_energy_eV_per_atom": -0.916, "energy_above_hull_meV_per_atom": 95, "cohesive_energy_eV_per_atom": 5.4, "band_gap_eV": 0.0, "states_at_fermi_level_per_eV_per_atom": 0.73, "unenhanced_sommerfeld_coefficient_mJ_per_K2_per_mol_of_atoms": 1.72, "density_g_per_cm3": 8.38, "volume_Å3_per_atom": 16.97, "magnetic_order": "none", "dimensions_of_bonding": 3, "is_polar": true, "nearest_neighbours_Å": {"Rh–As": 2.42, "Ti–As": 2.56, "Zr–As": 2.83, "Zr–Rh": 2.84}, "neighbours": {"Zr1": "6 Rh at 2.84 to 3.03 Å, 5 As (2 at 2.84, 1 at 2.85 and 2 at 2.93 Å), 2 Ti at 3.30 and 3.41 Å and 2 Zr at 3.45 Å [1 more As at 3.77 Å]", "Zr2": "5 As (2 at 2.83, 1 at 2.84 and 2 at 2.86 Å), 6 Rh at 2.88 to 3.03 Å and 2 Zr at 3.45 Å [1 more As at 3.54 Å]", "Ti": "5 As (1 at 2.56, 2 at 2.64 and 2 at 2.76 Å), 6 Rh at 2.95 to 3.04 Å and 2 Zr at 3.30 and 3.41 Å", "Rh1": "4 As (2 at 2.44, 1 at 2.46 and 1 at 2.47 Å), 1 Ti at 2.96 Å, 2 Rh at 2.97 Å and 3 Zr (2 at 2.98 and 1 at 3.03 Å)", "Rh2": "4 As (2 at 2.42, 1 at 2.49 and 1 at 2.57 Å), 2 Rh at 2.83 Å, 3 Zr (1 at 2.84 and 2 at 2.91 Å) and 1 Ti at 3.01 Å [RhAs₄ tetrahedron, angles 102 to 115°]", "Rh3 and Rh4": "4 As at 2.45 to 2.67 Å, 2 Rh at 2.83 to 2.97 Å, 3 Zr at 2.85 to 3.03 Å and 2 Ti at 2.95 to 3.04 Å", "As1": "4 Rh (1 at 2.47, 2 at 2.49 and 1 at 2.57 Å), 1 Ti at 2.56 Å and 2 Zr at 2.86 Å", "As2": "4 Rh (1 at 2.46, 1 at 2.49 and 2 at 2.52 Å) and 3 Zr (2 at 2.83 and 1 at 2.85 Å)", "As3": "4 Rh (2 at 2.44, 1 at 2.45 and 1 at 2.53 Å), 2 Ti at 2.76 Å and 3 Zr at 2.84 Å", "As4": "4 Rh (2 at 2.42, 1 at 2.52 and 1 at 2.67 Å), 2 Ti at 2.64 Å and 2 Zr at 2.93 Å"}, "shortest_distances_of_other_pairs_Å": {"Ti–Ti": 3.94}, "lowest_mixture_of_other_formulas": [{"formula": "ZrRhAs", "space_group": "Pnma", "share_of_atoms": 0.545, "formation_energy_eV_per_atom": -1.164, "structure_is_by_analogy": true}, {"formula": "TiRhAs", "space_group": "F-43m", "share_of_atoms": 0.273, "formation_energy_eV_per_atom": -1.013, "structure_is_from": "OQMD"}, {"formula": "RhAs2", "space_group": "P2_1/c", "share_of_atoms": 0.091, "formation_energy_eV_per_atom": -0.568, "structure_is_from": "the Materials Project"}, {"formula": "Rh2As", "space_group": "Fm-3m", "share_of_atoms": 0.091, "formation_energy_eV_per_atom": -0.525, "structure_is_from": "the Materials Project"}], "energy_above_that_mixture_meV_per_atom": 95}, "notes_on_the_results": {"notes": ["Through its 5 As, Zr1 shares edges with 4 Zr, 2 Ti and 6 Rh, and corners with 4 Ti and 8 Rh. Through its 5 As, Zr2 shares edges with 4 Zr and 6 Rh, and corners with 4 Ti and 8 Rh. Through its 5 As, Ti shares edges with 2 Zr, 2 Ti and 6 Rh, and corners with 8 Zr and 8 Rh. Through its 4 As, each Rh shares edges with 3 Zr, 1 to 2 Ti and 2 Rh, and corners with 3 to 5 Zr, 0 to 3 Ti and 8 Rh (Rh–As–Rh 103 to 128°).", "The formation energy is relative to ω-Zr (lower in r²SCAN than its usual form), ω-Ti (lower in r²SCAN than its usual form), fcc Rh and black As (not its usual form).", "The TiRhAs in the mixture lies 53 meV per atom below a measured form, which is in space group Pnma (COD 1008991).", "No lower state came from starting with parallel or opposed spins."]}, "run_times": {"relaxation_and_ground_state": ["The learned potential PET-MAD, first guess at the structure, which DFT may not use (11 atoms): 14 s on 4 vCPUs (Intel Xeon).", "r²SCAN single point, 4 runs (11 atoms): from 32 s (180 k-points, light settings) to 72 s (54 k-points, spin-polarised) on 4 vCPUs (Intel Xeon), summing to 2.9 min.", "r²SCAN single point, 8 runs: from 11 s (11 atoms, 192 k-points, spin-polarised, light settings) to 26 s (22 atoms, 96 k-points, spin-polarised, light settings) on 16 vCPUs, summing to 2.7 min.", "r²SCAN relaxation (11 atoms, 210 k-points, 7 steps): 20 s on 16 vCPUs (AMD EPYC).", "r²SCAN single point with band energies (11 atoms, 240 k-points, bands at 335 k-points): 26 s on 16 vCPUs (Intel Xeon).", "Together these used 68 vCPU-minutes."]}}